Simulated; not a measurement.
{"formula": "BaAgZn", "space_group": "P-6m2", "property": "plasma frequency and Fermi velocity", "method": {"name": "r²SCAN", "program": "The DFT code and BoltzTraP2 26.3.1", "known_error": "In our tests on 28 metals, its plasma frequencies missed the measured ones by 13% in the median and were mostly too high, most of all in the magnets Fe and FeSn, at 1.7 and 2.6 times the measured."}, "notes": ["BoltzTraP2 interpolated the bands from 192 irreducible k-points. The sums over the Fermi surface are at 300 K, without spin–orbit coupling. The plasma frequency is Drude's, unscreened. All electrons are taken to have one mean free path λ, which isn't calculated. Correlations that make electrons heavier are left out."], "caution": "The crystal's structure or ground state is in some doubt; see the notes after the results.", "structure": {"cell": {"a": 4.698, "c": 4.549}, "sites": [["Ba", "1a", 0, 0, 0], ["Ag", "1d", "1/3", "2/3", 0.5], ["Zn", "1f", "2/3", "1/3", 0.5]], "relaxed_in": "r²SCAN", "starting_structure": "a calculated one from the Alexandria database"}, "values": {"plasma_frequency_eV": 4.73, "rms_fermi_velocity_1e5_m_per_s": 6.14, "resistivity_times_mean_free_path_1e-16_ohm_m2": 14.9, "lowest_plasma_frequency_eV": 3.85, "highest_plasma_frequency_eV": 5.12, "resistivity_times_mean_free_path_along_best_axis_1e-16_ohm_m2": 13.7, "resistivity_times_mean_free_path_along_worst_axis_1e-16_ohm_m2": 18.2}, "ground_state": {"method": "r²SCAN", "program": "dft", "energy_above_hull_meV_per_atom": 20, "magnetic_order": "none"}, "notes_on_the_results": {"notes": ["The plasma frequency is 5.12 eV in the ab plane and 3.85 along c, with a root mean square of 4.73. On their own k-mesh, these sums have 0.66 states per eV and atom at the Fermi level.", "The resistivity times λ is 13.7 × 10⁻¹⁶ Ω m² in the ab plane and 18.2 along c, with a harmonic mean of 14.9.", "The remaining notes are on the crystal's structure and ground state.", "Learned potentials relaxed some other structures of this formula and put them higher, and DFT didn't calculate them, so one may still be lower."]}, "run_times": {"this_property": ["r²SCAN single point with band energies, 3 runs (3 atoms, 9×9×9 k-mesh): from 12 s (bands at 84 k-points) to 19 s (bands at 320 k-points) on 4 vCPUs (AMD EPYC), summing to 43 s.", "BoltzTraP2, band interpolation and Boltzmann transport, 2 runs (3 atoms, 3 bands): 8 s (192 irreducible k-points) and 9 s (84 irreducible k-points) on 4 vCPUs (AMD EPYC).", "Together these used 4.0 vCPU-minutes."]}}